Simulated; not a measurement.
{"material": "amorphous SiO₂/largely crystalline HfO₂ with an oxide layer of 50% V and 50% Y, at 3.6×10¹⁴ cations/cm²", "family": "thinner and thicker dipole layers between amorphous silica and largely crystalline hafnia", "design": {"dopant": "V", "codopant": "Y", "share": 50, "cations": 4}, "added_cations_1e14_per_cm2": {"V": 1.81, "Y": 1.81}, "method": "Learned potentials made this structure. NEP89 quenched the two films, and PET-MAD relaxed them, and then, with every mass set to 25 u, melted the middle of the stack at 5000 K, held it at 3200 K for 4.5 ps, cooled it to 1400 K in 9 ps and then to 100 K, and relaxed it. r²SCAN at 500 eV (PAW, Γ point, dipole correction) then relaxed it for up to 12 steps, towards 0.12 eV/Å. Atoms tagged 0 stayed where the potentials put them, and those tagged 2 moved as one body. The undoped stacks' and crystalline oxides' values were calculated beforehand in the DFT code, with the same PAW files. A threshold shift is the vacuum step of a blank, which is the same stack with a layer of HfO₂, less this stack's. The blank's layer has as many cations as this one. What HSE06 adds to the blank is taken from a blank with eight. No cell was tested for whether bonds still join the silica to the hafnia.", "check_against_measurements": "At this dose the method failed its check. With La, Al and Y, mean shifts from the blank were 0.165 V off, where predicting no shift gives 0.166, though the three came out in the measured order. From the stack with no layer, which wasn't the check's zero, they were 0.05 V off. The measured values were interpolated or scaled from other doses, and the other elements and quantities are unchecked at this one. No measured shift was compared for V. Measured with Y alone, in other stacks: −0.14 V for 0.1 nm of its oxide, and −0.22 V for 0.7 nm (Zheng et al., IEEE Transactions on Electron Devices, 2022).", "limits": "There is no silicon channel, gate metal or fixed charge, and the layer was put at the interface by hand. The potentials have no explicit long-range electrostatics. PET-MAD's energies favour large dipoles more than r²SCAN's do, so it probably exaggerates differences between layers. The slab's free faces can set its gap. The melt's height is fixed by an assumed volume for each oxide, which the added thickness mostly repeats.", "note": "This is one small glass. Its step scatters from glass to glass by 0.6 to 1.2 V, depending on the layer, so only the mean of many is a prediction. A state's shares are as the DFT code divides it among the atoms, and another division would give other shares.", "zero_of_the_shifts": "The blank only adds HfO₂ to HfO₂, which should shift nothing, yet its vacuum step lies 0.21 ± 0.05 V from that of the stack with no layer, for an unknown cause. So the zero of these shifts is unsure by about that much, and those from the blank were mostly more negative than the measured ones. This layer's mean shift is negative from the blank and positive from the stack with no layer, so the calculation doesn't show which way it moves a threshold.", "threshold_shift_of_all_cells_V": {"mean": -0.202, "standard_error": 0.075, "cells": 128, "mean_from_the_stack_with_no_layer": 0.011}, "r2SCAN": {"vacuum_step_hafnia_less_silica_eV": -0.453, "slab_gap_eV": 2.345, "highest_filled_state_shares": {"Si": 0.0, "O": 0.96, "Hf": 0.04, "Y": 0.0, "V": 0.0}, "lowest_empty_state_shares": {"Si": 0.0, "O": 0.29, "Hf": 0.03, "Y": 0.0, "V": 0.67}, "threshold_shift_V": -0.236, "largest_force_left_eV_per_angstrom": 0.056, "dopants": {"V": {"effective_coordination_number": 3.86, "oxygen_bond_angstrom": 1.72, "share_of_its_oxygens_on_Si": 0.0, "share_of_its_oxygens_on_Hf": 0.75}, "Y": {"effective_coordination_number": 4.3, "oxygen_bond_angstrom": 2.206, "share_of_its_oxygens_on_Si": 0.44, "share_of_its_oxygens_on_Hf": 0.56}}, "Si_O_Si_bridges": 45, "oxygens_on_one_Si": 6, "O_O_bonds": 0}, "structure_from_the_learned_potentials": {"cell_angstrom": [10.5, 10.5, 28.0], "elements": "Si O O O O O O O O O Si O Si O O Si Si Si O O O O Si O O O O O Si O O Si O O O Si Si O O O O O O O O Si O Si O O Si Si Si O Si Si Si Si O O Si O O Si O O O Si O O Si O O O Hf Hf Hf O O Hf Hf O O O O Hf O O O Hf O O Hf O O O Hf O O Hf Hf Hf O Hf O O O O Hf O Hf O O O Hf Hf O O O O Hf O Hf O Hf O O O O Hf O O O O O O O Hf O O O O Hf Hf O O O O O O Y V O V O Y", "tags": "101111111000101100001001001001001111110001001000101111111000110011000111211211111111222211121212121221211221222221112122212122121222112111211222111111111111", "positions_angstrom": [[6.663, 4.379, 11.677], [1.604, 3.578, 8.643], [9.002, 1.744, 9.432], [10.073, 3.885, 10.378], [7.523, 5.691, 12.124], [8.093, 9.786, 9.94], [7.268, 0.458, 12.193], [5.659, 4.789, 10.466], [5.513, 9.664, 10.607], [5.848, 6.997, 9.006], [1.526, 3.075, 7.11], [8.261, 9.441, 5.379], [9.12, 2.64, 10.741], [1.726, 1.472, 7.044], [9.575, 7.329, 12.389], [9.784, 8.452, 13.561], [8.939, 3.014, 6.025], [4.393, 4.19, 7.052], [9.164, 0.213, 7.502], [5.529, 4.785, 5.993], [3.845, 1.17, 10.425], [5.599, 0.946, 6.207], [9.341, 0.075, 5.884], [9.944, 9.956, 12.922], [7.541, 5.536, 7.563], [2.897, 3.779, 6.446], [3.701, 2.216, 12.82], [0.413, 10.182, 5.622], [8.28, 0.438, 8.822], [6.133, 9.619, 14.308], [4.138, 5.215, 8.285], [7.196, 8.347, 6.011], [1.714, 5.228, 10.74], [7.276, 8.281, 11.875], [0.376, 10.069, 10.289], [0.255, 0.299, 11.742], [1.462, 9.131, 9.469], [5.833, 3.807, 12.926], [1.435, 9.415, 7.862], [3.192, 10.084, 5.974], [8.231, 4.339, 5.322], [9.894, 1.67, 11.805], [5.116, 2.912, 7.748], [6.744, 0.899, 8.537], [8.333, 6.819, 9.859], [7.1, 5.345, 6.003], [7.702, 2.66, 7.048], [7.386, 6.855, 8.507], [2.929, 9.369, 10.081], [7.171, 6.848, 5.323], [1.176, 3.864, 10.16], [4.834, 5.883, 9.574], [2.844, 1.62, 11.623], [7.711, 3.224, 11.249], [4.26, 10.222, 9.796], [8.204, 7.012, 11.481], [7.013, 9.754, 11.191], [1.708, 10.411, 6.606], [7.702, 8.119, 7.54], [9.097, 1.572, 5.233], [4.691, 3.033, 13.791], [2.19, 7.17, 12.408], [4.488, 10.1, 8.203], [6.295, 1.896, 7.346], [1.23, 7.582, 9.862], [5.554, 6.246, 15.163], [5.653, 8.899, 6.029], [4.717, 10.113, 6.594], [10.487, 3.394, 6.536], [1.832, 2.699, 11.036], [2.219, 6.741, 10.879], [3.768, 6.709, 10.411], [4.726, 5.921, 22.767], [1.218, 5.822, 19.026], [4.236, 5.256, 16.304], [6.165, 9.424, 21.24], [1.302, 10.495, 15.161], [0.386, 4.566, 13.919], [8.816, 1.991, 18.257], [7.29, 0.659, 18.437], [2.228, 7.341, 18.143], [1.078, 9.777, 19.111], [0.868, 2.313, 19.086], [6.44, 5.986, 19.117], [2.285, 5.923, 22.716], [0.915, 2.424, 21.235], [9.977, 9.423, 22.767], [5.05, 0.674, 20.949], [3.214, 3.692, 17.357], [0.357, 4.141, 18.374], [8.892, 9.794, 18.435], [10.299, 7.674, 20.952], [4.95, 0.027, 15.656], [5.052, 7.672, 20.953], [2.535, 6.419, 16.183], [10.301, 4.174, 20.951], [9.268, 8.586, 16.87], [2.285, 2.424, 22.708], [6.168, 9.552, 19.123], [8.831, 4.172, 22.344], [6.168, 2.423, 21.245], [7.273, 4.256, 18.655], [9.977, 5.923, 22.766], [5.62, 7.788, 18.367], [9.966, 10.385, 16.182], [5.051, 4.172, 20.952], [2.326, 0.671, 20.753], [0.644, 8.379, 14.456], [0.916, 5.924, 21.241], [2.285, 9.427, 22.713], [3.578, 4.171, 22.341], [7.536, 2.426, 22.722], [7.579, 4.169, 20.76], [3.672, 2.278, 19.407], [10.385, 0.707, 18.155], [6.553, 7.891, 15.233], [7.578, 0.679, 20.76], [5.692, 4.073, 17.311], [7.578, 7.673, 20.759], [4.726, 9.422, 22.764], [3.579, 0.672, 22.338], [6.947, 0.468, 16.495], [6.165, 5.922, 21.242], [4.103, 6.456, 18.078], [3.58, 7.672, 22.342], [7.535, 9.427, 22.713], [0.444, 7.766, 17.246], [2.328, 4.175, 20.754], [3.546, 8.948, 18.538], [8.83, 7.673, 22.343], [9.979, 2.422, 22.764], [10.299, 0.673, 20.948], [0.436, 3.646, 16.468], [7.44, 7.652, 17.07], [4.726, 2.421, 22.767], [1.717, 0.643, 17.068], [1.003, 1.81, 14.459], [2.873, 0.295, 18.758], [7.536, 5.924, 22.715], [3.174, 10.078, 14.974], [4.379, 1.1, 17.361], [2.328, 7.673, 20.758], [0.916, 9.423, 21.239], [8.831, 0.673, 22.343], [6.268, 2.415, 19.064], [8.611, 8.336, 14.724], [8.928, 2.707, 14.668], [5.48, 1.864, 14.646], [5.202, 8.661, 16.53], [3.842, 4.093, 14.664], [7.561, 0.984, 14.218], [4.445, 2.745, 18.037], [1.808, 0.475, 12.235], [0.027, 3.199, 14.844], [9.054, 4.825, 18.179], [1.621, 6.352, 14.221]]}, "structure_after_r2SCAN": {"cell_angstrom": [10.5, 10.5, 28.0], "elements": "Si O O O O O O O O O Si O Si O O Si Si Si O O O O Si O O O O O Si O O Si O O O Si Si O O O O O O O O Si O Si O O Si Si Si O Si Si Si Si O O Si O O Si O O O Si O O Si O O O Hf Hf Hf O O Hf Hf O O O O Hf O O O Hf O O Hf O O O Hf O O Hf Hf Hf O Hf O O O O Hf O Hf O O O Hf Hf O O O O Hf O Hf O Hf O O O O Hf O O O O O O O Hf O O O O Hf Hf O O O O O O Y V O V O Y", "tags": "101111111000101100001001001001001111110001001000101111111000110011000111211211111111222211121212121221211221222221112122212122121222112111211222111111111111", "positions_angstrom": [[6.669, 4.34, 11.648], [1.604, 3.578, 8.643], [9.019, 1.735, 9.418], [10.086, 3.86, 10.395], [7.531, 5.65, 12.097], [8.087, 9.755, 9.9], [7.318, 0.407, 12.153], [5.683, 4.76, 10.426], [5.504, 9.635, 10.616], [5.848, 6.997, 9.006], [1.526, 3.075, 7.11], [8.261, 9.441, 5.379], [9.131, 2.611, 10.74], [1.726, 1.472, 7.044], [9.618, 7.259, 12.265], [9.821, 8.344, 13.466], [8.939, 3.014, 6.025], [4.393, 4.19, 7.052], [9.164, 0.213, 7.502], [5.529, 4.785, 5.993], [3.811, 1.133, 10.356], [5.599, 0.946, 6.207], [9.341, 0.075, 5.884], [9.981, 9.872, 12.878], [7.541, 5.536, 7.563], [2.897, 3.779, 6.446], [3.732, 2.113, 12.758], [0.413, 10.182, 5.622], [8.28, 0.438, 8.822], [6.156, 9.481, 14.134], [4.138, 5.215, 8.285], [7.196, 8.347, 6.011], [1.744, 5.194, 10.748], [7.292, 8.222, 11.808], [0.366, 10.014, 10.254], [0.256, 0.246, 11.702], [1.466, 9.085, 9.451], [5.826, 3.764, 12.877], [1.435, 9.415, 7.862], [3.192, 10.084, 5.974], [8.231, 4.339, 5.322], [9.894, 1.613, 11.787], [5.116, 2.912, 7.748], [6.744, 0.899, 8.537], [8.36, 6.767, 9.818], [7.1, 5.345, 6.003], [7.702, 2.66, 7.048], [7.386, 6.855, 8.507], [2.934, 9.305, 10.069], [7.171, 6.848, 5.323], [1.183, 3.842, 10.166], [4.849, 5.867, 9.57], [2.838, 1.567, 11.577], [7.717, 3.186, 11.224], [4.256, 10.178, 9.791], [8.22, 6.955, 11.432], [7.019, 9.709, 11.165], [1.708, 10.411, 6.606], [7.702, 8.119, 7.54], [9.097, 1.572, 5.233], [4.719, 2.931, 13.728], [2.184, 7.182, 12.362], [4.488, 10.1, 8.203], [6.295, 1.896, 7.346], [1.244, 7.524, 9.801], [5.551, 6.099, 15.038], [5.653, 8.899, 6.029], [4.717, 10.113, 6.594], [10.487, 3.394, 6.536], [1.828, 2.662, 11.025], [2.23, 6.719, 10.851], [3.787, 6.679, 10.417], [4.806, 5.724, 22.554], [1.273, 5.653, 18.844], [4.245, 5.133, 16.203], [6.245, 9.227, 21.027], [1.324, 10.352, 14.994], [0.4, 4.448, 13.731], [8.901, 1.783, 18.076], [7.358, 0.475, 18.266], [2.246, 7.238, 18.036], [1.182, 9.544, 18.899], [0.964, 2.108, 18.878], [6.501, 5.799, 18.908], [2.364, 5.726, 22.503], [0.994, 2.226, 21.022], [10.057, 9.226, 22.554], [5.13, 0.477, 20.736], [3.234, 3.547, 17.242], [0.439, 3.962, 18.226], [8.954, 9.605, 18.276], [10.379, 7.476, 20.739], [4.955, -0.138, 15.454], [5.131, 7.475, 20.74], [2.57, 6.326, 16.058], [10.38, 3.977, 20.738], [9.289, 8.396, 16.711], [2.364, 2.226, 22.495], [6.243, 9.374, 18.923], [8.91, 3.974, 22.131], [6.248, 2.226, 21.032], [7.336, 4.081, 18.452], [10.057, 5.725, 22.554], [5.662, 7.622, 18.186], [9.992, 10.206, 16.016], [5.13, 3.975, 20.74], [2.406, 0.474, 20.54], [0.664, 8.234, 14.363], [0.996, 5.727, 21.028], [2.364, 9.23, 22.5], [3.658, 3.974, 22.128], [7.615, 2.229, 22.51], [7.658, 3.971, 20.547], [3.784, 2.1, 19.253], [10.447, 0.498, 17.987], [6.553, 7.741, 15.056], [7.658, 0.481, 20.547], [5.723, 3.905, 17.127], [7.657, 7.476, 20.546], [4.805, 9.225, 22.551], [3.658, 0.474, 22.125], [6.992, 0.282, 16.324], [6.244, 5.725, 21.03], [4.12, 6.312, 17.963], [3.659, 7.474, 22.129], [7.615, 9.229, 22.5], [0.45, 7.575, 17.104], [2.408, 3.977, 20.541], [3.646, 8.813, 18.37], [8.91, 7.475, 22.13], [10.058, 2.224, 22.551], [10.379, 0.475, 20.736], [0.517, 3.578, 16.288], [7.448, 7.491, 16.883], [4.806, 2.223, 22.554], [1.764, 0.46, 16.878], [0.973, 1.689, 14.345], [2.951, 0.138, 18.563], [7.615, 5.727, 22.502], [3.189, 9.936, 14.753], [4.396, 0.961, 17.152], [2.408, 7.475, 20.545], [0.995, 9.226, 21.026], [8.911, 0.475, 22.13], [6.338, 2.228, 18.851], [8.626, 8.185, 14.578], [8.918, 2.666, 14.611], [5.525, 1.758, 14.55], [5.217, 8.52, 16.346], [3.826, 3.966, 14.581], [7.633, 0.886, 14.203], [4.498, 2.595, 17.86], [1.812, 0.411, 12.177], [0.041, 3.108, 14.7], [9.129, 4.619, 17.993], [1.652, 6.204, 14.122]]}, "run_times": ["melt and quench of 2 cells with the learned potential PET-MAD, 64 runs (156 atoms): 1,928 to 7,287 s each on 4 vCPUs (AMD EPYC, Intel Xeon).", "r²SCAN relaxation, 128 runs (156 atoms): 80 to 894 s each on 16 vCPUs (AMD EPYC, Intel Xeon).", "HSE06 single point, 4 runs (156 atoms): 507 to 569 s each on 16 vCPUs (AMD EPYC)."]}